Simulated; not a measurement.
{"formula": "Ca3Mg7Au4", "space_group": "C2/m", "property": "orbital make-up of the electronic states", "method": {"name": "r²SCAN, with Löwdin's projections of the states", "program": "our DFT code", "known_error": "In our tests on 61 crystals, our DFT code and VASP agreed within 0.05 eV on a centre and 1 point on a share nine times in ten, but another choice of orbitals often changes a share by 10 to 60% of itself, and typically moves a centre by 0.1 eV, or by 0.3 for an early metal's d and 0.7 for a metal's p."}, "notes": ["Our DFT code projects the states on free atoms' orbitals, made orthogonal by Löwdin's method, and our own script averages over energy, so counts and shares are approximate.", "A shell's centre is the mean energy of the middle 80% of its filled states, over all its element's atoms, and its marks are the means around their 10% and 90% points. Its count includes its share of the bonds, so a formally empty shell has one too.", "Energies are from the Fermi level, and states are counted down to −12 eV. A shell may have gaps between its marks, so its centre is a mean and needn't be a level. Weight in a distant band can pull a mark far out, and the centre too.", "Densities of states are of both spins, and are converged to about 5%, except beside narrow peaks and in dips. Those at the Fermi level are averaged over about 0.1 eV, so beside a steep edge they take in its tail.", "The empty d shell of Ca is projected on for the shares, and not for the counts.", "The d shell of Ca is wide enough to take in part of the neighbours' states, so its weight at the Fermi level can be too high.", "These states are calculated without spin–orbit coupling, which would split Au 5d."], "caution": "Some of these results are doubtful; see the notes after them.", "values": {"filled_shells": {"Au 5d": {"electrons_per_atom": 9.8, "centre_eV": -5.04, "lower_mark_eV": -5.4, "upper_mark_eV": -4.7}}, "states_at_the_fermi_level_per_eV_per_atom": 0.45, "mean_states_per_eV_per_atom_in_ranges_from_the_fermi_level": {"−1.5 to 0 eV": 0.37, "−0.3 to 0 eV": 0.46, "0 to 0.3 eV": 0.44, "0 to 1.5 eV": 0.5}, "shares_at_the_fermi_level_percent": {"Ca 3d": 27, "Au 5d": 3, "the rest": 70}, "states_at_the_fermi_level_per_eV_per_atom_of_its_element": {"Ca 3d": 0.57, "Au 5d": 0.041}}, "structure": {"cell": {"a": 16.696, "b": 4.399, "c": 10.497, "beta": 123.99}, "sites": [["Ca", "2a", 0, 0, 0], ["Ca", "4i", 0.3079, 0, 0.2943], ["Mg", "2c", 0, 0, 0.5], ["Mg", "4i", 0.1677, 0, 0.4286], ["Mg", "4i", 0.3176, 0, 0.9806], ["Mg", "4i", 0.4893, 0, 0.7088], ["Au", "4i", 0.1124, 0, 0.8234], ["Au", "4i", 0.335, 0, 0.7334]], "relaxed_in": "r²SCAN", "starting_structure": "a calculated one from the Alexandria database"}, "ground_state": {"method": "r²SCAN", "program": "our DFT code", "energy_above_hull_meV_per_atom": 23, "magnetic_order": "none"}, "notes_on_the_results": {"notes": ["Within 1.5 eV of the Fermi level the density of states, per eV and atom and averaged over about 0.1 eV, is highest (0.59) at +0.65 eV. Within 1.5 eV of the Fermi level it is lowest (0.27) at the lower end of that range.", "The rest of the states lies in shells that aren't named, such as most elements' outer s, or in no orbital, as between the atoms. At the Fermi level it is so large that the named shells are a poor description. Most metals' empty p shells aren't projected on, so their neighbours' counts and shares take in part of that weight."]}, "run_times": {"this_property": ["Our DFT code, r²SCAN single point with density of states, 2 runs (14 atoms, 9×9×9 k-mesh, 16×16×16 k-mesh for the density of states): 8.3 to 9.1 min each on 16 vCPUs (AMD EPYC).", "Of these, the runs added for the analysis of the shells (methods run: r²SCAN) used 2.4 vCPU-hours.", "Of these, the runs added for the analysis of the Fermi level (methods run: r²SCAN) used 2.2 vCPU-hours.", "A calculation may also rest on runs that weren't added for it."]}}